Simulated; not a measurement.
{"formula": "Y2ZnSn", "space_group": "P2_1/m", "property": "electric field gradients and quadrupole couplings", "method": {"name": "r²SCAN", "program": "dft", "known_error": "In our tests on 74 crystals, none a known magnet or with a U, 83 quadrupole couplings lay typically 10% from the measured ones, but small ones can be far off, and in four salts with nearly degenerate d orbitals Fe's Mössbauer splittings were mostly 1.6 to 3 times too large."}, "notes": ["The gradients are for atoms at rest. Vzz is the tensor's principal value of largest size. A coupling is the size of eQVzz/h, for the isotope's tabulated quadrupole moment Q (Stone, IAEA, INDC(NDS)-0833, 2021). A site's number counts its element's sites in the structure's order.", "Spin–orbit coupling is left out, which can move the gradients at and beside Sn. In our tests it moved some heavy elements' by next to nothing, and Bi's in Bi₂Se₃ by over half.", "The gradients are those of the magnetic state, whose order, uneven filling of the orbitals or slight distortion can give a site a gradient or an asymmetry that the structure's symmetry forbids. Where it makes a site's atoms differ, the largest is given. An NQR line leaves out the hyperfine field of that order, which would split it."], "caution": "Some of these results are doubtful; see the notes after them.", "structure": {"cell": {"a": 6.01, "b": 4.24, "c": 8.574, "beta": 109.29}, "sites": [["Y", "2e", 0.2003, 0.25, 0.4233], ["Y", "2e", 0.7253, 0.25, 0.9356], ["Zn", "2e", 0.1333, 0.25, 0.7892], ["Sn", "2e", 0.6316, 0.25, 0.2876]], "relaxed_in": "r²SCAN", "starting_structure": "a calculated one from the Alexandria database"}, "values": {"sites": {"Y1": {"Vzz_1e21_V_per_m2": 1.3, "asymmetry": 0.04}, "Y2": {"Vzz_1e21_V_per_m2": 1.74, "asymmetry": 0.38}, "Zn": {"Vzz_1e21_V_per_m2": 1.82, "asymmetry": 0.73, "Vzz_axis": "along b", "isotope": "67Zn", "quadrupole_coupling_size_MHz": 5.37, "highest_NQR_line_MHz": 1.48}, "Sn": {"Vzz_1e21_V_per_m2": 3.04, "asymmetry": 0.85}}}, "ground_state": {"method": "r²SCAN", "program": "dft", "energy_above_hull_meV_per_atom": 66, "magnetic_order": "ferromagnetic", "kind_of_order_is_decided_in_this_method": false}, "notes_on_the_results": {"notes": ["At Y1, Y2 and Sn, a coarser mesh of k-points may change the gradient by up to a quarter, or by 0.04 × 10²¹ V/m² where it is small.", "Where the asymmetry is near 1, Vzz's sign and axis say little.", "The remaining notes are on the crystal's structure and ground state.", "The magnetic order is undecided, since a rougher run with opposed spins, which are slight within the atomic spheres, ended near or below parallel spins and wasn't followed up. DFT often gives a metal weak moments that the real one lacks, so this one's may not be real."]}, "run_times": {"this_property": ["r²SCAN single point with electric field gradients, 2 runs (8 atoms, spin-polarised): 69 s (968 k-points) and 2.5 min (1,950 k-points) on 16 vCPUs (AMD EPYC)."]}}